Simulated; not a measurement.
{"formula": "Tl2NpW3O12", "space_group": "R-3m", "property": "band gap", "method": {"name": "HSE06, without phonons or spin–orbit coupling", "program": "dft", "known_error": "We have no test on such magnets, and in our tests on four magnetic dioxides of actinides HSE06 missed the measured gap by 0.3 eV on average."}, "notes": ["The least direct gap is taken within one spin.", "Spin–orbit coupling, which is left out, splits a partly filled f shell, and may change this gap markedly.", "Coordinates of k are in the reciprocal axes of the conventional cell.", "The remaining notes are on the crystal's structure and ground state.", "A partly filled 5f shell has several states in r²SCAN, and a calculation can end in one that is up to 0.1 eV per atom above the lowest, with another gap and another ranking of the magnetic orders.", "The ground state's moments on neptunium are the spins alone, without the orbital moments that spin–orbit coupling brings. The real moments on neptunium, and their order, may be quite different, or they may vanish.", "r²SCAN puts the filled 5f levels of neptunium too high and the empty ones too low, so the real gap may be much wider than r²SCAN's, as it was by 1.5 to 2 eV in our tests of three dioxides.", "r²SCAN can choose the wrong magnetic order, or give one to a crystal that really has none."], "caution": "Some of these results are doubtful; see the notes after them.", "values": {"band_gap_eV": 2.25, "gap_type": "indirect", "valence_top_at": "Γ", "conduction_bottom_at": "zone-boundary point k = (0, 0, 1.5)", "least_direct_gap_eV": 2.48, "least_direct_gap_at": "zone-boundary point k = (0, 0, 1.5)", "band_gap_with_spin_orbit_eV": null}, "structure": {"cell": {"a": 7.365, "c": 18.899}, "sites": [["Tl", "6c", 0, 0, 0.3365], ["Np", "3a", 0, 0, 0], ["W", "9d", 0.5, 0, 0.5], ["O", "18h", 0.1201, 0.8799, 0.1787], ["O", "18h", 0.143, 0.857, 0.9324]], "relaxed_in": "r²SCAN", "starting_structure": "a calculated one from the Alexandria database"}, "ground_state": {"method": "r²SCAN", "program": "dft", "energy_above_hull_meV_per_atom": 52, "band_gap_eV": 0.71, "band_gap_with_spin_orbit_eV": 0.56, "magnetic_order": "ferromagnetic", "kind_of_order_is_decided_in_this_method": false}, "notes_on_the_results": {"notes": ["Both edges belong to the majority spin.", "HSE06's state is the lower of two that were found with the d or f orbitals filled differently, by 7 meV per atom.", "HSE06 with spin–orbit coupling isn't set up here for magnets. The change that the coupling makes in r²SCAN would leave a gap of 2.10 eV, but what it does to this partly filled shell there needn't hold in HSE06.", "The remaining notes are on the crystal's structure and ground state.", "The magnetic order is undecided, since the orders that were compared may have ended in different structures or states."]}, "run_times": {"this_property": ["HSE06 single point with band energies, 2 runs (18 atoms, 3×3×3 k-mesh, bands at 5 k-points, spin-polarised): 5.6 to 8.9 min each on 16 vCPUs (Intel Xeon).", "PBEsol+U single point, 2 runs (18 atoms, 2×2×2 k-mesh, spin-polarised): 21 to 27 s each on 4 vCPUs (Intel Xeon).", "PBEsol+U search for the lowest filling of the orbitals (18 atoms, 2×2×2 k-mesh, spin-polarised, light settings): 3.4 min on 4 vCPUs (Intel Xeon).", "Together these used 4.2 vCPU-hours."]}}